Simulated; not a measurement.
{"formula": "ScAu", "space_group": "Pm-3m", "property": "phonon spectrum", "method": {"name": "harmonic phonons by finite displacements in r²SCAN", "program": "Our DFT code for the forces and phonopy 4.13 for the interpolation, with our own scripts for the force constants and sums", "known_error": "In our tests of r²SCAN, 11 of 136 crystals with a measured structure had an imaginary mode, and in 7 crystals whose lowest mode was at 20i to 73i cm⁻¹, VASP's lay within 9 cm⁻¹ of it."}, "notes": ["The force constants are from frozen waves at 6 distinct wavevectors, on a superlattice that is at least 11 Å across. The softest waves were calculated again with more k-points.", "The electrons are smeared by 0.15 eV, which weakens any anomaly that comes from the Fermi surface.", "The zone's boundary is listed only where a wave doubles the cell.", "In a metal an imaginary mode can depend on the functional: in our test on a compound without moments, one of about 70i cm⁻¹ in r²SCAN was a real 75 in PBEsol.", "The k-points can move a metal's low modes far: in our tests a denser mesh raised one by half in one metal, and made a large imaginary one real in another.", "The dispersion's lines are in the reciprocal axes of the conventional cell, and run from Γ up to the wave that doubles the primitive cell. A point with * is interpolated, which is least sure for the lowest branches, and can make a real mode imaginary.", "A negative frequency is an imaginary one.", "The values leave out spin–orbit coupling."], "caution": "Some of these results are doubtful; see the notes after them.", "structure": {"cell": {"a": 3.384}, "sites": [["Sc", "1a", 0, 0, 0], ["Au", "1b", 0.5, 0.5, 0.5]], "relaxed_in": "r²SCAN", "starting_structure": "a measured one from the Crystallography Open Database"}, "values": {"has_imaginary_modes": true, "most_imaginary_frequency_cm-1": -19, "most_imaginary_at": "M", "highest_frequency_cm-1": 253, "optical_frequencies_at_gamma_cm-1": [143, 143, 143], "frequencies_at_zone_boundary_cm-1": {"M": [-19, -19, 29, 128, 218, 218], "R": [41, 41, 41, 219, 219, 219], "X": [53, 53, 71, 152, 152, 253]}, "dispersion_cm-1": {"(ζ, 0, 0)": {"ζ = 0": [0, 0, 0, 143, 143, 143], "ζ = 1/8*": [26, 26, 43, 143, 143, 161], "ζ = 1/4*": [45, 45, 65, 144, 144, 202], "ζ = 3/8*": [52, 52, 70, 149, 149, 239], "ζ = 1/2": [53, 53, 71, 152, 152, 253]}, "(ζ, ζ, 0)": {"ζ = 0": [0, 0, 0, 143, 143, 143], "ζ = 1/8*": [28, 35, 57, 142, 153, 168], "ζ = 1/4": [36, 47, 66, 141, 181, 209], "ζ = 3/8*": [19, 39, 40, 134, 207, 221], "ζ = 1/2": [-19, -19, 29, 128, 218, 218]}, "(ζ, ζ, ζ)": {"ζ = 0": [0, 0, 0, 143, 143, 143], "ζ = 1/8*": [37, 37, 62, 154, 154, 172], "ζ = 1/4*": [50, 50, 52, 185, 185, 199], "ζ = 3/8*": [31, 45, 45, 208, 212, 212], "ζ = 1/2": [41, 41, 41, 219, 219, 219]}}, "density_of_states": {"bin_width_cm-1": 20, "percent_of_modes": [1, 16, 27, 5, 0, 0, 2, 12, 8, 8, 12, 7, 1], "percent_imaginary": 0.5}, "mean_frequency_cm-1": null, "zero_point_energy_meV_per_atom": null, "vibrational_entropy_J_per_K_mol_atoms": null, "isochoric_heat_capacity_J_per_K_mol_atoms": null}, "ground_state": {"method": "r²SCAN", "program": "our DFT code", "energy_above_hull_meV_per_atom": 0, "magnetic_order": "none"}, "notes_on_the_results": {"notes": ["There are imaginary modes at 1 of the 6 wavevectors that were calculated. The lowest calculated mode is 19i cm⁻¹ at M. It has 96% of its kinetic energy on Au. Au moves furthest. So the crystal, as calculated, would probably distort at 0 K, unless zero-point motion prevents it. Heat can make such a structure stable, which harmonic phonons can't show.", "The sums over the modes don't count as values, since they need every mode to be real. With every imaginary mode, which is 0.5% of all, taken as a real one of the same size, the sums over the zone give a mean frequency of 116 cm⁻¹, a zero-point energy of 21.5 meV per atom, and at 298 K an entropy of 46.9 and a heat capacity of 24.1 J/(K·mol of atoms). The lowest gap in the spectrum runs from 71 to 128 cm⁻¹."]}, "run_times": {"this_property": ["Our DFT code, r²SCAN single point, 2 runs (2 atoms): 18 s (6,912 k-points) and 23 s (16,000 k-points) on 4 vCPUs (Intel Xeon).", "Our DFT code, r²SCAN single point, 8 runs: from 22 s (4 atoms, 3,456 k-points) to 99 s (8 atoms, 1,728 k-points) on 16 vCPUs (Intel Xeon), summing to 6.9 min.", "phonopy, phonon spectrum and thermal properties from given force constants (2 atoms): 1 s on 4 vCPUs (AMD EPYC).", "phonopy, phonon density of states from given force constants (2 atoms): 2 s on 4 vCPUs (AMD EPYC).", "phonopy, phonon dispersion from given force constants (2 atoms): 1 s on 4 vCPUs (AMD EPYC).", "Together these used 1.9 vCPU-hours."]}}